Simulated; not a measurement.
{"formula": "BaTm2CuO5", "space_group": "Pnma", "property": "relaxed structure and ground state", "method": {"name": "PBE+D3", "program": "our DFT code", "in_general": "The crystal is relaxed with density functional theory in our DFT code, a plane-wave PAW code, using PBE+D3, with spin. That is PBE, a GGA functional, with the D3(BJ) correction for dispersion forces. DFT starts from a learned potential's guess (PET-MAD or PET-OMat) where that lies near the starting structure, and from the starting structure too where the guess goes far. A few collinear magnetic orders are tried wherever a moment survives, and the relaxation keeps the starting symmetry unless such an order lowers it. All this is at 0 K, for perfectly ordered crystals, without zero-point energy, spin–orbit coupling or a Hubbard U.", "caveats": ["Tm's empty 4f level may really lie below the conduction band, and narrow the gap.", "Holding 4f in the core can leave false steps in formation energy against La and Lu, which keep it in the valence. We haven't measured them in PBE+D3. A frozen 4f shell overstates the lanthanides' contraction. In our r²SCAN tests against measured cells, insulators' volumes were typically 2% too large with Pr or Nd and 1 to 2% too small with Dy to Tm, against 0.5% too large with Y, La or Lu.", "Our PAW files hold the 4f electrons of Tm in the core, as those of a trivalent ion, so its 4f moments and levels are left out unless a method treats that shell by name."]}, "notes": ["Tm is calculated as trivalent, with its 4f electrons held in the core, so their moment and levels are left out. Its PAW file is pslibrary's, regenerated by Quantum ESPRESSO 7.5's atomic code with an added f projector that was set by agreement with VASP."], "values": {"volume_Å3_per_atom": 13.2, "density_g_per_cm3": 8.65, "formation_energy_eV_per_atom": -2.819, "band_gap_eV": 0.85, "least_direct_gap_eV": 0.85, "magnetic_order_without_4f_moments": "antiferromagnetic", "net_spin_moment_without_4f_moments_μB_per_formula_unit": 0.0, "largest_atomic_spin_moment_without_4f_moments_μB": 0.54}, "structure": {"cell": {"a": 12.019, "b": 5.601, "c": 7.06}, "sites": [["Ba", "4c", 0.0953, 0.25, 0.0706], ["Tm", "4c", 0.2124, 0.25, 0.6157], ["Tm", "4c", 0.4259, 0.25, 0.898], ["Cu", "4c", 0.3392, 0.25, 0.2839], ["O", "4c", 0.3995, 0.25, 0.5853], ["O", "8d", 0.0671, 0.5039, 0.6622], ["O", "8d", 0.2272, 0.002, 0.3588]], "relaxed_in": "PBE+D3", "starting_structure": "a calculated one from the Materials Project", "before_relaxation": {"space_group": "Pnma", "cell": {"a": 12.129, "b": 5.649, "c": 7.139}, "sites": [["Ba", "4c", 0.0961, 0.25, 0.0691], ["Tm", "4c", 0.213, 0.25, 0.6134], ["Tm", "4c", 0.4261, 0.25, 0.8972], ["Cu", "4c", 0.3392, 0.25, 0.2818], ["O", "4c", 0.3989, 0.25, 0.5869], ["O", "8d", 0.0682, 0.5034, 0.6592], ["O", "8d", 0.2277, 0.0021, 0.3574]]}}, "notes_on_the_results": {"notes": ["Relaxed BaTm₂CuO₅: space group Pnma, 36 atoms in the primitive cell, 13.20 Å³ per atom, 8.65 g/cm³", "Neighbours: Ba has 11 O at 2.60 to 3.23 Å and 2 Cu at 3.25 and 3.30 Å. Tm1 has 7 O at 2.26 to 2.34 Å. Tm2 has 7 O at 2.23 to 2.34 Å and 1 Cu at 2.92 Å. Cu has 5 O (2 at 1.98, 2 at 2.01 and 1 at 2.25 Å) and 2 Tm at 2.80 and 2.92 Å [CuO₅ square pyramid]. O1 has 2 Tm at 2.23 and 2.26 Å, 1 Cu at 2.25 Å and 3 Ba (1 at 2.60 and 2 at 2.80 Å). O2 and O3 have 1 Cu at 1.98 to 2.01 Å, 3 Tm at 2.25 to 2.34 Å and 2 Ba at 2.93 to 3.23 Å. The shortest Tm–Tm distance is 3.25 Å, Ba–Tm 3.51 Å and Ba–Ba 3.75 Å.", "Formation energy: −2.819 eV per atom, from bcc Ba (space group Im-3m), hcp Tm (space group P6_3/mmc), fcc Cu (space group Fm-3m) and O₂ molecules.", "Holding 4f in the core can leave false steps in formation energy against La and Lu, which keep it in the valence. We haven't measured them in PBE+D3. A frozen 4f shell overstates the lanthanides' contraction. In our r²SCAN tests against measured cells, insulators' volumes were typically 2% too large with Pr or Nd and 1 to 2% too small with Dy to Tm, against 0.5% too large with Y, La or Lu. Tm's empty 4f level may really lie below the conduction band, and narrow the gap.", "Magnetism: antiferromagnetic, with no net moment. Spins are opposed in half of the Cu–Cu pairs at 4.99 Å and in all at 5.60 Å. The spins form alternating (011) layers, 4.4 Å apart. The moments within atomic spheres, whose radii are about 0.4 of each atom's shortest bond and so grow with it, are Cu ±0.54, O2 ±0.08, O3 ±0.09 μB. Tm's 4f moment is left out, since its 4f electrons are held in the core.", "This is the lowest state found from 14 collinear starts. On the structure relaxed from parallel spins, rougher runs with fewer k-points give the states these energies in meV per Cu, by the share of Cu–Cu pairs that are opposed: this order (half at 4.99 Å, half at 5.66 Å, none at 6.03 Å and all at 7.06 Å), −21; half at 4.99 Å, half at 5.66 Å, none at 6.03 Å and none at 7.06 Å, −21; none at 4.99 Å, all at 5.66 Å, all at 6.03 Å and none at 7.06 Å, −16.0; half at 4.99 Å, half at 5.66 Å, half at 6.03 Å and all at 7.06 Å, −15.1; all at 4.99 Å, none at 5.66 Å, all at 6.03 Å and none at 7.06 Å, −13.1; parallel, 0. With the full k-points, and relaxed only where that promised a gain, this state lies 22 meV per Cu below parallel spins. Relaxing this order promised next to no gain, so its structure is the one to which the parallel start relaxed. The list leaves out further states, from −15.1 up.", "Band gap (PBE+D3): 0.85 eV, direct. That is in the zone of the magnetic cell, which is twice as large as the crystal's primitive cell and folds its bands."]}, "run_times": {"this_calculation": ["The learned potential PET-OMat, first guess at the structure, which DFT may not use (36 atoms): 10 s on 4 vCPUs (AMD EPYC).", "Our DFT code, PBE+D3 single point, 11 runs (36 atoms): from 13 s (24 k-points, light settings) to 76 s (24 k-points, spin-polarised) on 4 vCPUs (AMD EPYC), summing to 8.2 min.", "Our DFT code, PBE+D3 single point, 12 runs (spin-polarised): from 19 s (72 atoms, 12 k-points, light settings) to 4.6 min (72 atoms, 48 k-points) on 16 vCPUs, summing to 11 min.", "Our DFT code, PBE+D3 relaxation (36 atoms, 48 k-points, spin-polarised, 7 steps): 4.0 min on 16 vCPUs (Intel Xeon).", "Our DFT code, PBE+D3 single point with band energies, 3 runs (72 atoms, 48 k-points, spin-polarised): from 2.4 min (bands at 10 k-points) to 8.8 min (bands at 29 k-points) on 16 vCPUs, summing to 16 min.", "s-dftd3, D3 dispersion energies at several volumes (36 atoms): 1 s on 4 vCPUs (AMD EPYC).", "Together these used 8.7 vCPU-hours."]}}